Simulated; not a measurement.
{"formula": "GdScS3", "space_group": "Pnma", "property": "band gap", "method": {"name": "HSE06, without phonons or spin–orbit coupling", "program": "dft", "known_error": "In our tests on 150 semiconductors to which it gave 1 to 4 eV, HSE06 missed the measured gap by 0.3 eV on average, and was up to about 1 eV too narrow in ionic ones."}, "notes": ["HSE06 with spin–orbit coupling isn't set up here for magnets.", "Coordinates of k are in the reciprocal axes of the conventional cell.", "The remaining notes are on the crystal's structure and ground state.", "r²SCAN can choose the wrong magnetic order, or give one to a crystal that really has none."], "caution": "The crystal's structure or ground state is in some doubt; see the notes after the results.", "values": {"band_gap_eV": 2.8, "gap_type": "indirect", "valence_top_at": "Γ", "conduction_bottom_at": "zone-boundary point k = (0.5, 0, 0.5)", "least_direct_gap_eV": 2.9, "least_direct_gap_at": "Γ", "band_gap_with_spin_orbit_eV": null}, "measured": ["Measured: band gap 2.1 eV (optical band gap)."], "structure": {"cell": {"a": 7.055, "b": 9.525, "c": 6.418}, "sites": [["Gd", "4c", 0.0993, 0.25, 0.4611], ["Sc", "4a", 0, 0, 0], ["S", "4c", 0.4549, 0.25, 0.6396], ["S", "8d", 0.1855, 0.5681, 0.6769]], "relaxed_in": "r²SCAN", "starting_structure": "a measured one from the Crystallography Open Database"}, "ground_state": {"method": "r²SCAN", "program": "dft", "energy_above_hull_meV_per_atom": 0, "band_gap_eV": 2.09, "magnetic_order": "antiferromagnetic", "kind_of_order_is_decided_in_this_method": false}, "notes_on_the_results": {"notes": ["The remaining notes are on the crystal's structure and ground state.", "The magnetic order is undecided, since the lowest states are too close to rank with confidence.", "The gap depends on the order: in r²SCAN and on the same k-points, another state, with a net moment of 3.5 μB per formula unit, has a gap that is 0.07 eV narrower."]}, "run_times": {"this_property": ["HSE06 single point with band energies (20 atoms, 24 k-points, bands at 5 k-points, spin-polarised): 4.8 min on 16 vCPUs (Intel Xeon)."]}}